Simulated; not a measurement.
{"formula": "Ti4VS8", "space_group": "R-3m", "property": "magnetocrystalline anisotropy and orbital moments", "method": {"name": "r²SCAN with spin–orbit coupling, in the projected form, by second variation, summed by tetrahedra", "program": "dft", "known_error": "On 20 ferromagnetic metals in our tests, given their measured structures and orders, it had the measured easy direction for 16 and the anisotropy constant within a factor of two for 10, but another order can reverse its sign. r²SCAN has no unique form for spins that can tilt. On 60 random magnets with small cells, in the DFT code but with smearing, older PAW data and coarser k-meshes, the spin–orbit part in its multicollinear form, which we trust less, differed from the projected form's by a median of 21%, and had the other sign for 6. In the projected form, second variation came within 10% of self-consistent runs for 56 of the 58 of those that had both."}, "notes": ["These values belong to the calculated collinear order, which may well not be the real one, and another order would have others.", "The anisotropy is for 0 K, and includes the dipolar energy. We haven't tested the orbital moments against measurements.", "The remaining notes are on the crystal's structure and ground state.", "Without a U, r²SCAN can turn an insulating sulfide or selenide with moments into a metal, as r²SCAN did GaV₄S₈ in our tests, though most such metals had no gap in HSE06 either.", "r²SCAN can give a metal moments that are too large, or that the real one lacks, and can choose the wrong order."], "values": {"anisotropy_constant_MJ_per_m3": -0.034, "anisotropy_energy_meV_per_magnetic_atom": -0.026, "easy_plane_at_right_angles_to": "c", "direction_is_clear_of_the_k_point_error": true, "spin_magnetisation_T": 0.05, "orbital_moments_μB": {"spins along c": {"Ti1": -0.009, "Ti2": -0.002, "V": -0.024}, "spins along a": {"Ti1": -0.012, "Ti2": -0.004, "V": -0.027}}}, "structure": {"cell": {"a": 6.876, "c": 17.48}, "sites": [["Ti", "3a", 0, 0, 0], ["Ti", "9e", 0.5, 0, 0], ["V", "3b", 0, 0, 0.5], ["S", "6c", 0, 0, 0.2542], ["S", "18h", 0.1664, 0.8336, 0.0823]], "relaxed_in": "r²SCAN", "starting_structure": "a calculated one from the Alexandria database"}, "ground_state": {"method": "r²SCAN", "program": "dft", "energy_above_hull_meV_per_atom": 38, "magnetic_order": "ferrimagnetic"}, "notes_on_the_results": {"notes": ["In the calculated order, spins are opposed in all of the Ti1–V pairs at 4.92 Å and in none of the Ti1–Ti1 pairs at 6.88 Å. An element's sites are numbered as they come in the structure. The real crystal's pattern can be another.", "Spin–orbit coupling is added to the collinear state by second variation. In r²SCAN the spin moments within atomic spheres are Ti1 −0.56, Ti2 −0.21, V 2.10 μB. The magnetic atoms are taken to be those of Ti1 and V.", "The spins lie in the plane at right angles to c. Along c they cost 0.0256 meV per magnetic atom more, so K = −0.0344 MJ/m³, to within about 0.0002 from the k-points and how they are summed.", "In meV per magnetic atom, the energy along a less that along c is made of −0.0207 from spin–orbit coupling in second variation with smearing, −0.0003 from removing the smearing and −0.0046 from the dipolar fields between the atoms (without a sample's shape). Half the change in each element's spin–orbit energy is Ti +0.0027, V −0.0173, S −0.0060. That splits what two elements cause together equally between them, and would add up to the first part if second order were exact.", "Orbital moments are means over a site's atoms, projected on orthogonalised (Löwdin) atomic orbitals, in second variation, and positive where parallel to the atom's spin.", "The anisotropy field 2|K|/M would be 1.72 T, but no field, magnetic hardness or energy product is given as a value where μ₀M is under 0.2 T.", "The dipolar part is summed over the spin density of the run without spin–orbit coupling. It leaves out each atom's field on itself, taking an atom to be all the points that lie nearest to it. With touching spheres as the atoms, it would be −0.0045 meV per magnetic atom, in place of −0.0046.", "In its projected form, r²SCAN sees the spin density only along the direction that is being tested, so a tilt of the spins away from that direction has no exchange field.", "The finest k-mesh has 1,568 points. The directions' energies are summed on it by tetrahedra, which have no smearing but converge more slowly with the k-mesh. The density, the spin and orbital moments and the elements' shares have a Gaussian smearing of 0.1 eV. The PAW data and the cutoff, of 429 eV, are the defaults of the DFT code.", "The remaining notes are on the crystal's structure and ground state.", "The crystal lies 38 meV per atom above another structure of this formula, one built by analogy with a form of FeTi₄S₈, in space group C2/m."]}, "run_times": {"this_property": ["r²SCAN single point (13 atoms, 196 k-points, spin-polarised): 23 s on 4 vCPUs (Intel Xeon).", "NumPy and SciPy, dipolar sum over the spin density: 10 s on 4 vCPUs (Intel Xeon).", "r²SCAN single point with force-theorem magnetic anisotropy, continued from the converged state (13 atoms, 196 k-points, 1,568-point k-mesh for the non-self-consistent bands, spin-polarised): 3.3 min on 4 vCPUs (Intel Xeon).", "Together these used 16 vCPU-minutes."]}}